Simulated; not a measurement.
{"formula": "Rb2Hg2PdCl8", "space_group": "C2/m", "property": "Raman spectrum", "method": {"name": "harmonic modes at Γ, from force constants by displacements in r²SCAN+rVV10, and Born charges and Raman tensors by perturbation theory in r²SCAN, with Placzek's formula for a powder's areas at 532 nm and 300 K, off resonance", "program": "The DFT code, with our own scripts for the modes, their symmetries and their areas", "known_error": "In our tests on 40 insulators, half of 110 measured Raman lines were met within 1.4%, and nine in ten within 7%; the line of largest area was the one that is measured strongest in 8 of 10 crystals (whose spectra we took from memory), and no efficiency was set against a measured one."}, "notes": ["Strongest means of largest area. Widths aren't calculated, and a narrow line may stand taller.", "Only a few kinds of bond are examined in naming a mode's motion, so it may also stretch others.", "The values leave out spin–orbit coupling.", "The remaining notes are on the crystal's structure and ground state.", "In our tests on compounds of Rh, Ir, Pd, Pt or Au with oxygen or a halogen, the gap in r²SCAN+rVV10 was typically 30 to 50% narrower than HSE06's, which may itself be too wide."], "caution": "Some of these results are doubtful; see the notes after them.", "values": {"lines_allowed_by_symmetry": 18, "strongest_line_cm-1": 278, "strongest_line_percent_of_area": 35, "strongest_line_efficiency_1e-9_per_cm_per_sr": 620, "total_efficiency_1e-9_per_cm_per_sr": 1800, "lines": [{"frequency_cm-1": 26, "symmetry": "Bg", "area_percent_of_strongest": null, "kinetic_energy_and_motion": "Hg 86%"}, {"frequency_cm-1": 44, "symmetry": "Ag", "area_percent_of_strongest": null, "kinetic_energy_and_motion": "Hg 72%, Rb 18%"}, {"frequency_cm-1": 48, "symmetry": "Bg", "area_percent_of_strongest": null, "kinetic_energy_and_motion": "Rb 79%, Cl 21%"}, {"frequency_cm-1": 57, "symmetry": "Ag", "area_percent_of_strongest": 5, "kinetic_energy_and_motion": "Hg 55%, Cl 25%, Rb 20%"}, {"frequency_cm-1": 66, "symmetry": "Ag", "area_percent_of_strongest": 3, "kinetic_energy_and_motion": "Rb 50%, Hg 40%"}, {"frequency_cm-1": 74, "symmetry": "Bg", "area_percent_of_strongest": 24, "kinetic_energy_and_motion": "Cl 96%"}, {"frequency_cm-1": 76, "symmetry": "Ag", "area_percent_of_strongest": 6, "kinetic_energy_and_motion": "Rb 86%"}, {"frequency_cm-1": 87, "symmetry": "Bg", "area_percent_of_strongest": 21, "kinetic_energy_and_motion": "Cl 93%"}, {"frequency_cm-1": 106, "symmetry": "Ag", "area_percent_of_strongest": 13, "kinetic_energy_and_motion": "Cl 96%"}, {"frequency_cm-1": 107, "symmetry": "Bg", "area_percent_of_strongest": 3, "kinetic_energy_and_motion": "Cl 92%"}, {"frequency_cm-1": 121, "symmetry": "Bg", "area_percent_of_strongest": 6, "kinetic_energy_and_motion": "Cl 85%"}, {"frequency_cm-1": 122, "symmetry": "Ag", "area_percent_of_strongest": 16, "kinetic_energy_and_motion": "Cl 78%, Rb 19%"}, {"frequency_cm-1": 152, "symmetry": "Ag", "area_percent_of_strongest": "<1", "kinetic_energy_and_motion": "Cl 99%"}, {"frequency_cm-1": 198, "symmetry": "Ag", "area_percent_of_strongest": 21, "kinetic_energy_and_motion": "Cl 96%"}, {"frequency_cm-1": 271, "symmetry": "Bg", "area_percent_of_strongest": 8, "kinetic_energy_and_motion": "Cl 100%; stretches Pd–Cl"}, {"frequency_cm-1": 278, "symmetry": "Ag", "area_percent_of_strongest": 100, "kinetic_energy_and_motion": "Cl 100%; stretches Hg–Cl"}, {"frequency_cm-1": 307, "symmetry": "Ag", "area_percent_of_strongest": 60, "kinetic_energy_and_motion": "Cl 100%; stretches Pd–Cl"}, {"frequency_cm-1": 339, "symmetry": "Ag", "area_percent_of_strongest": "<1", "kinetic_energy_and_motion": "Cl 78%, Hg 22%; stretches Hg–Cl"}], "optical_modes_by_where_symmetry_allows_them": {"Raman": "11Ag + 7Bg", "infrared": "7Au + 11Bu"}, "mean_electronic_permittivity": 3.38}, "structure": {"cell": {"a": 11.426, "b": 6.698, "c": 9.665, "beta": 109.36}, "sites": [["Rb", "4i", 0.3969, 0, 0.172], ["Hg", "4i", 0.1335, 0, 0.4015], ["Pd", "2a", 0, 0, 0], ["Cl", "4i", 0.0844, 0, 0.6937], ["Cl", "4i", 0.3503, 0, 0.5051], ["Cl", "8j", 0.1341, 0.2412, 0.1361]], "relaxed_in": "r²SCAN+rVV10", "starting_structure": "a calculated one from the Materials Project"}, "ground_state": {"method": "r²SCAN+rVV10", "program": "dft", "energy_above_hull_meV_per_atom": 0, "magnetic_order": "none"}, "notes_on_the_results": {"notes": ["Its lines under 50 cm⁻¹ aren't counted among the strongest, in the shares or in the efficiencies. They lie close to the laser's own line, and their areas go nearly as the inverse square of an unsure frequency. As calculated, and in percent of the strongest line above 50 cm⁻¹, those areas are 21 at 26, 19 at 44 and 5 at 48 cm⁻¹.", "In the vibration at 278 cm⁻¹, with the largest move of an atom taken as 0.1 Å, the first-order changes of length include +0.02 Å for Pd–Cl (2.31 Å long), −0.10 to −0.09 Å for Hg–Cl (2.34 to 2.35 Å long) and −0.01 to +0.07 Å for Rb–Cl (3.33 to 3.57 Å long, and changing most at 3.48).", "For the three strongest lines above 50 cm⁻¹, the sites with at least 15% of the kinetic energy are: Cl1 (53%) and Cl2 (42%) in the Ag line at 278 cm⁻¹; Cl3 (96%) in the Ag line at 307 cm⁻¹; Cl1 (76%) and Cl3 (16%) in the Bg line at 74 cm⁻¹. An element's sites are numbered in the structure's order.", "With a least direct gap of only 1.97 eV in r²SCAN+rVV10, the Raman strengths are rough, and in our test a gap of 1.2 eV gave ZnO the wrong strongest line. They grow fast as a gap narrows, so any error in the gap shows in them, and a laser of 2.33 eV that is near the real gap, or above it, gives other strengths, by resonance.", "A separate calculation of its harmonic spectrum, by frozen waves, found no imaginary mode at its own wavevectors."]}, "run_times": {"this_property": ["r²SCAN+rVV10 finite-difference Γ-point phonons with their ground state (13 atoms, 48 k-points): 66 s on 16 vCPUs (AMD EPYC).", "r²SCAN DFPT permittivity and Born charges with their ground state (13 atoms, 48 k-points, further k-points of its own for the field's response): 20 s on 16 vCPUs (AMD EPYC).", "r²SCAN DFPT Raman tensors and χ⁽²⁾ with their ground state (13 atoms, 48 k-points, further k-points of its own for the field's response): 1.9 min on 16 vCPUs (Intel Xeon).", "Together these used 53 vCPU-minutes."]}}